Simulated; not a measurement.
{"formula": "CrFeB2", "space_group": "Pmc2_1", "property": "optical response and colour of a metal", "method": {"name": "r²SCAN", "program": "dft", "known_error": "In our tests on 21 metals, its reflectance near 633 nm missed the measured one by 4 percentage points in the median, but by 19 to 28 in copper, TiN and AuAl₂, and in an earlier test by 38 in VN."}, "notes": ["The spectrum is that of independent particles, without local fields or spin–orbit coupling. The free electrons' damping isn't calculated, but taken as 0.1 eV. The transitions between bands are smeared by 0.1 eV, and their lifetimes, which would smooth peaks and dips, are left out.", "A reflectance is a flat surface's at normal incidence, and the colour is that of its mirror reflection in daylight. They and ε are means over polarisations. The film is free-standing and has that mean ε, and the sunlight is AM1.5G. The sphere is far smaller than the wavelength, and a value for a range is a mean over photon energy.", "These are the figures of the magnetic order that is given, and can change much with that order. The plasma energy and colour can be far off if the moments are false.", "The lowest plasmon is taken as the first energy at which ε₁ rises through zero with an ε₂ under 2, or under 5 if that zero is sharp.", "The remaining notes are on the crystal's structure and ground state.", "The crystal lies 13 meV per atom above another structure of this formula, one from Alexandria in space group Amm2.", "r²SCAN puts the magnetic metals Cr, Fe and Co too low in energy beside many of their compounds, so one that has been made can seem unstable, most of all where that element is among its competing phases.", "r²SCAN can give a metal moments that are too large, or that the real one lacks, and can choose the wrong order."], "values": {"unscreened_plasma_energy_of_free_electrons_eV": 2.94, "least_unscreened_plasma_energy_over_polarisations_eV": 2.6, "polarisation_of_plasmon_and_onset": "along b", "lowest_plasmon_eV": null, "interband_onset_eV": null, "reflectance_percent": {"450 nm": 52, "550 nm": 54, "633 nm": 55, "650 nm": 55}, "permittivity_at_633_nm": {"ε1": 2.9, "ε2": 25}, "interband_ε2": {"0.5 eV": 36, "0.75 eV": 43, "1 eV": 40, "1.25 eV": 37, "1.5 eV": 30, "2 eV": 24, "3 eV": 14, "5 eV": 12}, "colour_CIELAB": {"L*": 78, "a*": 1, "b*": 2, "C*": 2}, "sunlight_absorbed_by_an_opaque_piece_percent": 43, "daylight_through_a_10_nm_film_percent": 20, "width_of_hyperbolic_range_eV": 0.0, "absorption_of_a_small_sphere_in_water_um2_per_um3": {"400 to 700 nm": 14, "700 to 1350 nm": 4.0}, "mean_interband_ε2_from_800_to_2500_nm": 38}, "structure": {"cell": {"a": 2.952, "b": 4.126, "c": 5.481}, "sites": [["Cr", "2a", 0, 0.1251, 0], ["Fe", "2b", 0.5, 0.3714, 0.3499], ["B", "2a", 0, 0.3652, 0.6418], ["B", "2b", 0.5, 0.1382, 0.7091]], "relaxed_in": "r²SCAN", "starting_structure": "a calculated one from the Materials Project"}, "ground_state": {"method": "r²SCAN", "program": "dft", "energy_above_hull_meV_per_atom": 13, "magnetic_order": "ferromagnetic"}, "notes_on_the_results": {"notes": ["The free electrons' plasma energy is 2.94 eV (3.1 along a, 3.1 along b and 2.6 along c). The plasmon is given for light polarised along b, where the crystal conducts best. That polarisation's ε₁ first rises through zero at 0.39 eV, but with an ε₂ of 46 that is too damped to count as a plasmon. That polarisation has no plasmon up to 24 eV.", "Up to 8 eV, the mean ε₂ of the transitions between bands has a local peak of 44 at 0.7 eV. For light polarised along b, the ε₂ of the transitions between bands is already over 1 at 0.3 eV, the lowest energy that is looked at, so no onset is given.", "At 633 nm, by axis, ε is 2.0 + 17i along a, −1.6 + 27i along b and 8.3 + 30i along c. Depending on the polarisation, it reflects 49% along a, 59% along b and 57% along c, a contrast of 10 points.", "The absorption of a small sphere of it in water has no strong, clear peak between 0.5 and 5 eV, but rises to 40 μm² per μm³ by 5 eV. The sphere's plasmon needs ε₁ near −3.5 and a small ε₂.", "From 1.61 eV to 4.36 eV, ε₁ is negative for one polarisation and positive for another, and that is the widest of several such stretches. But to count as hyperbolic it has to be larger in size than ε₂ in both, and no such range is 0.05 eV wide. Within that stretch it comes nearest at 3.32 eV, where ε is 2.7 + 11i along a, 1.8 + 11i along b and −2.9 + 15i along c."]}, "run_times": {"this_property": ["r²SCAN single point with independent-particle optics (8 atoms, 1,274 k-points, 637-point k-mesh for the optics, 85 bands, k·p interpolation between the k-points, spin-polarised): 55 s on 16 vCPUs (Intel Xeon)."]}}